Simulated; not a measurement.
{"material": "amorphous Nb₀.₉B₀.₁O₁.₇₅N₀.₄₄ on GaN", "family": "amorphous insulators on GaN and silicon carbide", "design": {"channel": "GaN", "host": "Nb", "guest": "B", "share": 0.1, "nitrogen": 0.2}, "what": "one cell of amorphous Nb₀.₉B₀.₁O₁.₇₅N₀.₄₄", "formula": "Nb29B3N14O56", "method": "Quenched from the melt with the learned potential PET-MAD, which also gave the vibrations, and relaxed with its cell in r²SCAN (our DFT code). The gap with vibrations is from one snapshot, so its difference from the gap at rest is noisy. A gap is at Γ. It passes over one filled level for every 20 anions, and up to as many empty ones that are spread over fewer than ten atoms. The optical permittivity is from r²SCAN in VASP.", "check_against_measurements": {"summary": "Barriers for holes were compared with 18 photoemission values from three groups, mostly of simple oxides on GaN. A change of insulator within one group's values was 0.63 eV off, against 1.03 eV for predicting no change, but among the metal oxides alone it was hardly better than predicting no change. Barriers for electrons failed the same check (1.6 eV off, no better than no change), and oxynitrides, the interface's own dipole and the other properties are unchecked.", "properties": {"barrier for holes": {"bar": "missed, with an error in a change of 0.63 eV, where 0.5 was allowed and predicting no change gives 1.03", "least_change_taken_as_resolved": "0.65 eV"}}, "failed": {"barrier for electrons": "an error in a change of 1.63 eV, against a bar of 0.50 and 1.60 for predicting no change"}}, "known_limit": "Against 12 measured cases on GaN and SiC, ten of this method's conduction edges were within about 0.8 eV, as often high as low. MgO's was about 3 eV too low, and that of an oxide of Al and Ti 1.5 eV too high. So a change in the barrier for electrons between insulators was no better than predicting none.", "caveats": ["By our own rule, a cell is partly crystallised if its cations' strongest Bragg peak is over half a perfect crystal's. Glassy ones have 0.15 to 0.4 of it, and some lie between.", "The hybrid's gaps of these glasses can miss those of real films by about 2 eV either way. Silica's is 9.9 eV against a measured 8.9 (Afanas'ev and Stesmans, 2000), and MgO's barriers on GaN are 2.3 eV for holes and 0.1 for electrons, against a measured 1.2 and 2.8 (Supardan and colleagues, 2019)."], "quench_ps": 13.8, "partly_crystallised": false, "gap_ev": {"r2scan": 2.855, "hse06": 3.682, "dielectric_dependent_pbe0": 4.236, "dielectric_dependent_pbe0_with_vibrations": 4.195}, "cations": {"B": {"anions_around": 2.667, "median_bond_angstrom": 1.36}, "Nb": {"anions_around": 5.241, "median_bond_angstrom": 1.951}}, "largest_force_left_ev_angstrom": 0.038, "structure_from_learned_potential": {"lattice_angstrom": [[12.223, 0.0, 0.0], [0.0, 12.223, 0.0], [0.0, 0.0, 12.223]], "sites_fractional": [["O", 0.402, 0.8539, 0.8594], ["O", 0.1579, 0.2682, 0.1423], ["O", 0.5621, 0.4747, 0.0186], ["O", 0.4, 0.4995, 0.2647], ["Nb", 0.1666, 0.9876, 0.0171], ["Nb", 0.4186, 0.3312, 0.3078], ["N", 0.1491, 0.241, 0.5132], ["Nb", 0.0024, 0.9967, 0.2659], ["O", 0.3451, 0.0989, 0.1878], ["N", 0.1188, 0.0502, 0.1499], ["Nb", 0.348, 0.9808, 0.7408], ["O", 0.0286, 0.9431, 0.9582], ["Nb", 0.3718, 0.7651, 0.5211], ["O", 0.8322, 0.1964, 0.0011], ["N", 0.1119, 0.9739, 0.5611], ["Nb", 0.3329, 0.5814, 0.1595], ["Nb", 0.7902, 0.9785, 0.7229], ["Nb", 0.0702, 0.9421, 0.7004], ["N", 0.9709, 0.3473, 0.5684], ["Nb", 0.8371, 0.2632, 0.6199], ["O", 0.3344, 0.8563, 0.6403], ["O", 0.0346, 0.1501, 0.9559], ["O", 0.1062, 0.7776, 0.7158], ["B", 0.3756, 0.1143, 0.9431], ["O", 0.4515, 0.3881, 0.4608], ["O", 0.6432, 0.1703, 0.4728], ["O", 0.675, 0.8721, 0.7208], ["O", 0.3017, 0.0873, 0.6334], ["N", 0.2866, 0.0661, 0.3805], ["N", 0.7266, 0.6721, 0.9946], ["O", 0.1492, 0.3022, 0.7357], ["N", 0.7152, 0.9722, 0.5319], ["N", 0.7797, 0.4435, 0.9463], ["Nb", 0.5853, 0.9069, 0.5952], ["N", 0.8924, 0.2893, 0.7854], ["O", 0.6121, 0.0171, 0.3165], ["O", 0.279, 0.6445, 0.8479], ["O", 0.7768, 0.189, 0.2861], ["O", 0.4997, 0.9986, 0.6745], ["N", 0.2922, 0.6484, 0.6042], ["Nb", 0.4057, 0.7139, 0.907], ["Nb", 0.5105, 0.3094, 0.0181], ["Nb", 0.7343, 0.0505, 0.4003], ["B", 0.7981, 0.6408, 0.0663], ["O", 0.4086, 0.081, 0.8439], ["O", 0.4091, 0.6768, 0.0601], ["O", 0.6188, 0.357, 0.3365], ["Nb", 0.3627, 0.5125, 0.5341], ["O", 0.3898, 0.8972, 0.2492], ["Nb", 0.7179, 0.3102, 0.2311], ["Nb", 0.2462, 0.8287, 0.253], ["O", 0.0387, 0.1032, 0.7437], ["O", 0.4509, 0.1705, 0.0042], ["O", 0.4373, 0.3342, 0.1469], ["O", 0.4642, 0.9469, 0.4593], ["O", 0.2769, 0.8113, 0.4108], ["O", 0.2303, 0.8689, 0.0874], ["O", 0.8669, 0.9824, 0.3442], ["Nb", 0.776, 0.3, 0.9019], ["Nb", 0.1188, 0.3727, 0.6036], ["O", 0.8693, 0.6049, 0.1367], ["O", 0.9926, 0.4586, 0.1282], ["O", 0.8661, 0.1717, 0.4893], ["B", 0.8922, 0.4933, 0.1562], ["O", 0.6464, 0.2785, 0.0993], ["O", 0.1134, 0.5249, 0.6884], ["O", 0.8139, 0.4297, 0.2003], ["O", 0.277, 0.2927, 0.3115], ["Nb", 0.1885, 0.6515, 0.7183], ["O", 0.2263, 0.4535, 0.5083], ["O", 0.9927, 0.3365, 0.3282], ["O", 0.2062, 0.9627, 0.8043], ["O", 0.8994, 0.0098, 0.1335], ["O", 0.4717, 0.1917, 0.3352], ["O", 0.6259, 0.4803, 0.778], ["O", 0.5308, 0.6502, 0.8626], ["Nb", 0.9121, 0.0528, 0.9903], ["O", 0.4276, 0.3582, 0.8861], ["N", 0.2439, 0.679, 0.2308], ["Nb", 0.5154, 0.3782, 0.7611], ["N", 0.7255, 0.358, 0.5739], ["Nb", 0.0022, 0.239, 0.4299], ["O", 0.0942, 0.8725, 0.2814], ["O", 0.5278, 0.7687, 0.5561], ["O", 0.6226, 0.2825, 0.8728], ["O", 0.4185, 0.6232, 0.4474], ["O", 0.2713, 0.0972, 0.9776], ["Nb", 0.4408, 0.0217, 0.331], ["Nb", 0.5993, 0.3051, 0.5055], ["Nb", 0.2054, 0.0905, 0.5123], ["Nb", 0.2191, 0.1449, 0.2437], ["O", 0.0888, 0.357, 0.9313], ["Nb", 0.0361, 0.2334, 0.8226], ["O", 0.2383, 0.4896, 0.0762], ["O", 0.7765, 0.1329, 0.6884], ["N", 0.9166, 0.9138, 0.6848], ["O", 0.421, 0.4693, 0.673], ["O", 0.8154, 0.9999, 0.883], ["Nb", 0.6567, 0.545, 0.9272], ["O", 0.5251, 0.2781, 0.6447], ["Nb", 0.119, 0.3903, 0.0712], ["N", 0.069, 0.1077, 0.3509]]}, "structure_after_r2scan": {"lattice_angstrom": [[12.25, 0.093, -0.394], [0.093, 11.766, 0.269], [-0.394, 0.269, 12.006]], "sites_fractional": [["O", 0.4134, 0.8813, 0.8706], ["O", 0.1313, 0.2503, 0.1386], ["O", 0.5772, 0.4842, 0.0195], ["O", 0.3556, 0.4868, 0.301], ["Nb", 0.1861, 0.962, 0.9771], ["Nb", 0.4013, 0.3071, 0.2999], ["N", 0.1389, 0.242, 0.4999], ["Nb", 0.9908, 0.9789, 0.289], ["O", 0.3732, 0.1458, 0.215], ["N", 0.1739, 0.9887, 0.1595], ["Nb", 0.37, 0.9892, 0.7443], ["O", 0.0345, 0.9298, 0.969], ["Nb", 0.3809, 0.7655, 0.5342], ["O", 0.8663, 0.2114, 0.0068], ["N", 0.0889, 0.9809, 0.543], ["Nb", 0.3133, 0.5842, 0.175], ["Nb", 0.795, 0.9739, 0.7283], ["Nb", 0.0706, 0.9456, 0.6923], ["N", 0.9647, 0.3567, 0.5436], ["Nb", 0.8398, 0.2684, 0.6198], ["O", 0.3406, 0.8507, 0.6589], ["O", 0.0598, 0.1381, 0.945], ["O", 0.1171, 0.782, 0.6951], ["B", 0.3771, 0.1273, 0.9498], ["O", 0.4599, 0.3793, 0.4483], ["O", 0.6677, 0.1564, 0.4826], ["O", 0.6763, 0.8721, 0.7533], ["O", 0.2911, 0.0799, 0.6234], ["N", 0.2741, 0.0404, 0.3691], ["N", 0.7223, 0.6988, 0.9768], ["O", 0.1495, 0.3043, 0.727], ["N", 0.7171, 0.9484, 0.5504], ["N", 0.7843, 0.4618, 0.9333], ["Nb", 0.5896, 0.8951, 0.6172], ["N", 0.8918, 0.3016, 0.7782], ["O", 0.6055, 0.9959, 0.3269], ["O", 0.282, 0.651, 0.8472], ["O", 0.7675, 0.1548, 0.2895], ["O", 0.506, 0.01, 0.6855], ["N", 0.2973, 0.6381, 0.5921], ["Nb", 0.3907, 0.7312, 0.9274], ["Nb", 0.5254, 0.3216, 0.0249], ["Nb", 0.7334, 0.0333, 0.4069], ["B", 0.8005, 0.6689, 0.0506], ["O", 0.3839, 0.1162, 0.8381], ["O", 0.4075, 0.6555, 0.0752], ["O", 0.6445, 0.3432, 0.3396], ["Nb", 0.3593, 0.5083, 0.4911], ["O", 0.3907, 0.9075, 0.2475], ["Nb", 0.7457, 0.3082, 0.2434], ["Nb", 0.2395, 0.8572, 0.2689], ["O", 0.0286, 0.1124, 0.7271], ["O", 0.4625, 0.1774, 0.008], ["O", 0.4447, 0.3542, 0.1493], ["O", 0.464, 0.9315, 0.478], ["O", 0.2762, 0.8173, 0.4227], ["O", 0.2595, 0.8302, 0.0039], ["O", 0.8671, 0.9542, 0.3685], ["Nb", 0.7844, 0.3128, 0.9006], ["Nb", 0.1146, 0.3788, 0.5839], ["O", 0.8784, 0.6301, 0.1212], ["O", 0.9759, 0.4568, 0.1323], ["O", 0.8822, 0.1547, 0.4985], ["B", 0.8786, 0.5106, 0.1474], ["O", 0.6634, 0.282, 0.1027], ["O", 0.1153, 0.5263, 0.6747], ["O", 0.7902, 0.4616, 0.1839], ["O", 0.2609, 0.2867, 0.3157], ["Nb", 0.1987, 0.6499, 0.7051], ["O", 0.2129, 0.4613, 0.4837], ["O", 0.9065, 0.3183, 0.3064], ["O", 0.1985, 0.9701, 0.8126], ["O", 0.9187, 0.0007, 0.1425], ["O", 0.4734, 0.1818, 0.3936], ["O", 0.6076, 0.502, 0.7685], ["O", 0.5125, 0.6681, 0.8781], ["Nb", 0.931, 0.0557, 0.9948], ["O", 0.4361, 0.3706, 0.8818], ["N", 0.2379, 0.7046, 0.2221], ["Nb", 0.5122, 0.3826, 0.7525], ["N", 0.721, 0.3601, 0.5745], ["Nb", 0.983, 0.235, 0.4194], ["O", 0.0823, 0.8552, 0.313], ["O", 0.5375, 0.7508, 0.5903], ["O", 0.6319, 0.2902, 0.8723], ["O", 0.4267, 0.6383, 0.4384], ["O", 0.287, 0.0904, 0.9995], ["Nb", 0.4447, 0.0209, 0.3433], ["Nb", 0.5954, 0.2886, 0.507], ["Nb", 0.1941, 0.0859, 0.497], ["Nb", 0.2176, 0.125, 0.2276], ["O", 0.0723, 0.3688, 0.9268], ["Nb", 0.0399, 0.2393, 0.8133], ["O", 0.2131, 0.4917, 0.0916], ["O", 0.7797, 0.1303, 0.687], ["N", 0.9231, 0.9036, 0.7031], ["O", 0.4137, 0.4526, 0.6408], ["O", 0.8276, 0.0108, 0.8905], ["Nb", 0.6531, 0.565, 0.9177], ["O", 0.536, 0.2649, 0.6492], ["Nb", 0.097, 0.3901, 0.0727], ["N", 0.0632, 0.1164, 0.3304]]}, "run_times": ["r²SCAN and HSE06 on the channel's crystal in our DFT code (4 atoms): 11 s on 16 vCPUs (Intel Xeon).", "melt, quench and vibrations of the glass with PET-MAD, 6 runs (102 atoms): 1,749 to 2,222 s each on 4 vCPUs (AMD EPYC).", "r²SCAN relaxation of the glass in our DFT code, 6 runs (102 atoms): 201 to 1,009 s each on 16 vCPUs (Intel Xeon).", "levels of the glass in our DFT code, once with HSE06 and twice with dielectric-dependent PBE0, 6 runs (102 atoms): 433 to 757 s each on 16 vCPUs (Intel Xeon).", "melt and quench of the insulator on the channel with PET-MAD, 10 runs (285 atoms): 523 to 1,616 s each on 16 vCPUs (AMD EPYC, Intel Xeon).", "r²SCAN relaxation of the stack in our DFT code, 10 runs (375 atoms): 685 to 2,504 s each on 16 vCPUs (Intel Xeon)."]}